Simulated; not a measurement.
{"formula": "Zn2SnSe4", "space_group": "I-4", "property": "doping limits", "method": {"name": "r²SCAN+rVV10 supercells of the charged native defects, at one k-point, corrected for their size, and set against HSE06's band edges", "program": "VASP 6.6.1, with our DFT code for the band edges and the permittivity, and pydefect 0.10.1 for the correction", "known_error": "Where two crystals' limits differed by 0.75 eV or more, the one with the lower value had reached the higher measured carrier density in 26 of 26 p-type pairs, mostly against three oxides, and 36 of 47 n-type ones, and in wide gaps the limits can be too hopeful by 0.7 eV or more."}, "notes": ["The limits are from vacancies of Zn, Sn and Se; the vacancy of a whole SnSe₄ ion; interstitial Zn, Sn and Se; the antisites Se on Zn, Se on Sn, Zn on Se, Sn on Zn, Zn on Sn and Sn on Se. Net charges are in brackets, with any spin. With its electrons paired, each is taken at its usual charges, or, if it has none, at growing charges of both signs, up to one that is too great for it, and beyond 4 only as far as its ions' full charges lead. Unpaired electrons are tried where one of those states has a level for them. A listed state needn't be the defect's stable one anywhere in the gap, and at a high charge may include carriers that the host traps beside it. No molecular ion was calculated as an interstitial. The supercell has 56 atoms, and its images lie 11.2 Å apart. There, at one mean-value k-point, away from Γ, VASP relaxed 53 defect structures with PBEsol, and then, with r²SCAN+rVV10, each defect's best at each charge that it held. A relaxation stops, often at its first step in the second functional, once it is predicted to gain under 4 meV more in the first or 8 meV in the second, and that gain is counted. One that runs out of steps may have up to 50 meV left. The size correction (after Kumagai and Oba) uses a static permittivity of 10.3 to 10.5 by axis.", "A limit is the Fermi level at which the first of these native defects costs nothing, and says nothing of whether a dopant dissolves or is shallow.", "The remaining notes are on the crystal's structure and ground state.", "The gap in r²SCAN+rVV10 is typically 20 to 30% too narrow, by our tests.", "With spin–orbit coupling a gap in r²SCAN+rVV10 is usually too narrow, so it needn't be nearer the real one than the gap without."], "caution": "Some of these results are doubtful; see the notes after them.", "structure": {"cell": {"a": 5.586, "c": 11.244}, "sites": [["Zn", "2a", 0, 0, 0], ["Zn", "2c", 0, 0.5, 0.25], ["Sn", "2b", 0, 0, 0.5], ["Se", "8g", 0.2277, 0.2586, 0.8634]], "relaxed_in": "r²SCAN+rVV10", "starting_structure": "a calculated one from the Alexandria database"}, "values": {"host_band_gap_eV": 1.77, "p_type_limit_above_valence_band_eV": 0.38, "n_type_limit_below_conduction_band_eV": -0.01, "growth_for_these_limits": "the best for each doping"}, "ground_state": {"method": "r²SCAN+rVV10", "program": "our DFT code", "energy_above_hull_meV_per_atom": 27, "magnetic_order": "none"}, "notes_on_the_results": {"notes": ["Aligned by the mean electrostatic potential, HSE06's valence-band top lies 0.29 eV below r²SCAN+rVV10's, and its conduction-band bottom 0.23 eV above r²SCAN+rVV10's, whose gap is 1.25 eV with the supercell's settings. These values leave out spin–orbit coupling, which narrows the ground state's gap by 0.11 eV. The chemical potentials are bounded by the crystal's competing phases, calculated in our DFT code with r²SCAN+rVV10 at 0 K. Any lower form of its own formula is ignored. These energies put the crystal 27 meV per atom above its competing phases of other formulas, which is within the functional's error, so it is taken as level with them, which narrows the chemical potentials' range or fixes them.", "p-type limit: 0.38 eV, counted from the valence-band top into the gap. With the Fermi level there, interstitial Zn (2+) costs nothing. This is with chemical potentials, counted from the elements at 0 K, of −1.66 eV for Zn, −1.33 eV for Sn and 0.00 eV for Se, in equilibrium with elemental Se, solid SnSe₂ from the Materials Project and solid ZnSe from the Materials Project.", "In that growth, with the Fermi level at the valence-band top, the formation energies, in the order in which the donors would pin it, are −0.75 eV for interstitial Zn (2+), −0.56 eV for Sn on Zn (2+), 0.80 eV for interstitial Sn (4+), 0.99 eV for interstitial Sn (3+, spin 1/2), 0.71 eV for Se on Zn (2+), 0.52 eV for Sn on Zn (+, spin 1/2), 2.44 eV for Zn on Se (4+), 1.34 eV for interstitial Sn (2+), 2.07 eV for Zn on Se (3+, spin 1/2), 1.46 eV for the Se vacancy (2+), 3.61 eV for the SnSe₄ vacancy (4+), 1.81 eV for Zn on Se (2+), 1.01 eV for Se on Zn (+, spin 1/2), 1.62 eV for the Se vacancy (+, spin 1/2), 4.97 eV for the SnSe₄ vacancy (3+, spin 1/2) and 2.95 eV for interstitial Sn (+, spin 1/2). Where a defect costs more at a greater charge, by these energies it never takes that charge with the Fermi level in the gap. Interstitial Zn (2+) has 4 Se at 2.44 Å.", "n-type limit: −0.01 eV, counted from the conduction-band bottom into the gap, and so inside the band. Only with the Fermi level there would Zn on Sn (2−) cost nothing. By HSE06's edges that is too near the edge to tell whether n-type doping is hindered. This is with chemical potentials, counted from the elements at 0 K, of −1.28 eV for Zn, −0.58 eV for Sn and −0.37 eV for Se, in equilibrium with solid SnSe₂ from the Materials Project, solid ZnSe from the Materials Project and solid SnSe from the Materials Project.", "In that growth, with the Fermi level at the conduction-band bottom, the formation energies, in the order in which the acceptors would pin it, are 0.03 eV for Zn on Sn (2−), 0.05 eV for the Zn vacancy (2−), 3.06 eV for the Sn vacancy (4−), 2.63 eV for the Sn vacancy (3−, spin 1/2), 2.06 eV for the Se vacancy (2−), 3.33 eV for Sn on Se (3−, spin 1/2), 2.38 eV for Sn on Se (2−), 1.24 eV for the Zn vacancy (−, spin 1/2), 1.26 eV for Zn on Sn (−, spin 1/2), 2.74 eV for interstitial Se (2−), 3.27 eV for Zn on Se (2−), 2.58 eV for Sn on Se (−, spin 1/2) and 2.69 eV for interstitial Se (−, spin 1/2). Where a defect costs more at a greater charge, by these energies it never takes that charge with the Fermi level in the gap. Zn on Sn (2−) has 4 Se at 2.45 Å, where Sn had 4 Se at 2.55 Å.", "Se on Zn (4+), Se on Zn (3+), Se on Sn (2+) and Se on Sn (+) are left out, since each doesn't hold that charge here, and takes electrons from the valence band or from distant atoms. The Se vacancy (−), the Se vacancy (3−), Zn on Se (4−), Zn on Se (−) and Zn on Se (3−) are left out, since each doesn't hold that charge here, and gives electrons to the conduction band or to distant atoms. Whether a defect holds a charge was tested only in PBEsol or r²SCAN, so a state that is left out might be held with the Fermi level between r²SCAN's band edge and HSE06's. The n-type limit lies beyond r²SCAN's own band edge, so such a state could pin the Fermi level sooner. A hole or an electron in a wide orbital that is made of a band's own states is taken to move with that band's edge from r²SCAN to HSE06. The formation energies above include that change, which is 0.23 eV for the SnSe₄ vacancy (3+, spin 1/2), 0.23 eV for interstitial Sn (+, spin 1/2), 0.29 eV for the Zn vacancy (−, spin 1/2), 0.29 eV for Zn on Sn (−, spin 1/2) and 0.23 eV for Sn on Se (3−, spin 1/2).", "Another form of this crystal is 2 meV per atom lower, so this one may be unstable to a distortion that this supercell can't hold."]}, "run_times": {"this_property": ["Our DFT code, r²SCAN single point, 2 runs (7 atoms): 6 s (4×4×4 k-mesh) and 11 s (245 k-points) on 4 vCPUs (AMD EPYC).", "Our DFT code, r²SCAN single point with band energies, 3 runs (7 atoms): from 7 s (4×4×4 k-mesh, bands at 3 k-points) to 11 s (4×4×4 k-mesh, bands at 49 k-points) on 4 vCPUs (AMD EPYC), summing to 26 s.", "Our DFT code, HSE06 single point with band energies (7 atoms, 5×5×5 k-mesh, bands at 2 k-points): 86 s on 16 vCPUs (AMD EPYC).", "Our DFT code, r²SCAN DFPT Γ-point phonons, permittivity and Born charges with their ground state (7 atoms, 128 k-points, further k-points of its own for the field's response): 49 s on 16 vCPUs (AMD EPYC).", "pydefect, finite-size charge corrections, 82 runs: 2 to 3 s each on 4 vCPUs (AMD EPYC), summing to 2.9 min.", "Its runs, timed or not, include those on the perfect crystal, and any on an element, but not those behind its hull of competing phases."]}}